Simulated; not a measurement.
{"formula": "Pd3PtSe8", "space_group": "R-3m", "property": "one free layer's structure and bands, and the energy to peel it off the crystal", "method": {"name": "r²SCAN+rVV10, with HSE06 for the gap that is marked so", "program": "dft", "known_error": "In our tests its exfoliation energies lay within the wide scatter of measurements for three crystals and 35% under the one measurement for a fourth, the gaps of 11 monolayers were on average a fifth narrower than tunnelling spectra give on a substrate (which itself narrows them), and the ionisation energies of three dichalcogenides were within 0.15 eV of the usual values on a substrate, so that with the narrow gaps their affinities came out 0.4 to 0.6 eV too large, while wide-gap BN's ionisation energy was 1.5 eV too small. Those tests were all without HSE06."}, "notes": ["The layer's other figures leave out spin–orbit coupling.", "The shortest contact between the crystal's layers is Se–Se.", "The layer was relaxed with about 14 Å of vacuum between its images, keeping its symmetry, and wasn't tested for distortions or unstable vibrations. Its cell is converged to about 0.3% by its stress, with any steps made between relaxations in fixed cells.", "The space group and the ground state are the bulk crystal's, as are the sizes of the errors in the later notes, though their warnings about the method hold for the layer too."], "caution": "Some of these results are doubtful; see the notes after them.", "structure": {"free_layer": {"layer_group_in_its_standard_setting": "p-3m1", "cell": {"a": 7.338, "b": 7.338, "gamma": 120.0}, "columns": ["element", "x", "y", "height_Å"], "atoms": [["Pd", 0.0, 0.5, 0.0], ["Pd", 0.5, 0.0, 0.0], ["Pd", 0.5, 0.5, 0.0], ["Pt", 0.0, 0.0, 0.0], ["Se", 0.1664, 0.3328, -1.333], ["Se", 0.1664, 0.8336, -1.333], ["Se", 0.6672, 0.8336, -1.333], ["Se", 0.6667, 0.3333, -1.331], ["Se", 0.3333, 0.6667, 1.331], ["Se", 0.3328, 0.1664, 1.333], ["Se", 0.8336, 0.1664, 1.333], ["Se", 0.8336, 0.6672, 1.333]], "relaxed_in": "r²SCAN+rVV10"}, "bulk_crystal": {"cell": {"a": 7.365, "c": 16.943}, "sites": [["Pd", "9d", 0.5, 0, 0.5], ["Pt", "3b", 0, 0, 0.5], ["Se", "6c", 0, 0, 0.2451], ["Se", "18h", 0.1661, 0.8339, 0.5785]], "relaxed_in": "r²SCAN+rVV10", "starting_structure": "a calculated one from the Alexandria database"}}, "values": {"exfoliation_energy_meV_per_Å2": 20.9, "exfoliation_energy_meV_per_atom": 82, "exfoliation_energy_from_a_better_stacking_meV_per_Å2": 26.9, "layer_band_gap_eV": 0.85, "layer_gap_is_direct": false, "layer_least_direct_gap_eV": 1.21, "layer_valence_top_at": "Γ", "layer_conduction_bottom_at": "M", "layer_band_gap_hse06_eV": 1.14, "layer_band_gap_with_spin_orbit_eV": 0.67, "layer_ionisation_energy_eV": 5.76, "layer_electron_affinity_eV": 4.91, "layer_magnetic_order": "none", "layer_thickness_between_outermost_nuclei_Å": 2.67, "layer_strain_when_freed_percent": -0.4, "layer_spacing_in_the_crystal_Å": 5.65, "shortest_contact_between_layers_Å": 3.66}, "ground_state": {"method": "r²SCAN+rVV10", "program": "dft", "energy_above_hull_meV_per_atom": 32, "magnetic_order": "none"}, "notes_on_the_results": {"notes": ["By an estimate from runs of rigid layers, the crystal would gain 6.0 meV/Å² by sliding its layers to another stacking.", "Where the edges lie is less sure than the gap, since other valleys may come close.", "In HSE06, by the DFT code, at the same positions and without spin–orbit coupling, the layer's gap is 1.14 eV, indirect by 0.49 eV. The crystal's gap in HSE06 is zero.", "In the DFT code's r²SCAN+rVV10, the layer's gap is 0.67 eV with spin–orbit coupling and 0.85 eV without.", "The remaining notes are on the crystal's structure and ground state.", "The crystal's relaxation began in space group C2/m with 12 atoms in the primitive cell, and ended within 0.03 Å of the higher symmetry of space group R-3m."]}, "run_times": {"this_property": ["r²SCAN+rVV10 single point, 9 runs (12 atoms): from 16 s (64 k-points, cell with vacuum) to 61 s (768 k-points) on 16 vCPUs (AMD EPYC), summing to 6.6 min.", "r²SCAN+rVV10 single point, 2 runs (12 atoms, cell with vacuum): 13 s (25 k-points) and 22 s (36 k-points) on 4 vCPUs (AMD EPYC).", "r²SCAN+rVV10 relaxation in a fixed cell, 3 runs (12 atoms, 64 k-points, cell with vacuum, 4 steps): 10 to 12 s each on 16 vCPUs (AMD EPYC), summing to 33 s.", "r²SCAN+rVV10 single point with band energies, 6 runs (12 atoms, 25 k-points, cell with vacuum): from 11 s (bands at 22 k-points) to 26 s (bands at 52 k-points) on 16 vCPUs (AMD EPYC), summing to 1.7 min.", "HSE06 single point with band energies (12 atoms, 36 k-points, bands at 5 k-points, cell with vacuum): 58 s on 32 vCPUs (AMD EPYC).", "HSE06 single point with band energies (12 atoms, 60 k-points, bands at 4 k-points): 53 s on 16 vCPUs (AMD EPYC).", "HSE06 single point (12 atoms, 36 k-points, cell with vacuum): 29 s on 32 vCPUs (AMD EPYC).", "HSE06 single point (12 atoms, 60 k-points): 28 s on 16 vCPUs (AMD EPYC).", "r²SCAN+rVV10+SOC single point with band energies, 2 runs (12 atoms, 36 k-points, cell with vacuum): 31 s (bands at 11 k-points) and 36 s (with a search for the band edges over many further k-points) on 16 vCPUs (AMD EPYC).", "Together these used 3.8 vCPU-hours."]}}